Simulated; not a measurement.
{"formula": "Al2O3", "space_group": "C2/m", "property": "band gap", "method": {"name": "HSE06, without phonons or spin–orbit coupling, but for the values that name the coupling", "program": "dft"}, "notes": ["Whether the gap is direct is left open, since the calculated cell is nearly 3 copies of a smaller one, whose bands it folds together.", "The remaining notes are on the crystal's structure and ground state.", "A crystal with this formula and space group has been made, but this one began from another, predicted structure, and needn't have the same arrangement of atoms."], "values": {"band_gap_eV": 5.93, "gap_type": null, "least_direct_gap_eV": null, "band_gap_with_spin_orbit_eV": 5.93}, "measured": ["Measured on Al2O3 (phase not stated): band gap 8.8 eV.", "Measured on Al2O3 (α (corundum), R-3c): band gap 9.0 eV (approximate value).", "Measured on Al2O3 (alpha (corundum), R-3c): optical gap 8.7 eV (optical absorption)."], "structure": {"cell": {"a": 9.663, "b": 5.623, "c": 13.546, "beta": 90.57}, "sites": [["Al", "4e", 0.25, 0.25, 0], ["Al", "4i", 0.0027, 0, 0.1224], ["Al", "4i", 0.1664, 0, 0.6609], ["Al", "4i", 0.3246, 0, 0.2072], ["Al", "4i", 0.3329, 0, 0.4528], ["Al", "4i", 0.348, 0, 0.8396], ["Al", "8j", 0.0791, 0.2445, 0.34], ["O", "4i", 0.0037, 0, 0.7418], ["O", "4i", 0.1638, 0, 0.4063], ["O", "4i", 0.177, 0, 0.9165], ["O", "4i", 0.3211, 0, 0.0791], ["O", "4i", 0.3361, 0, 0.5874], ["O", "4i", 0.4945, 0, 0.7475], ["O", "8j", 0.0846, 0.2477, 0.5938], ["O", "8j", 0.0953, 0.2509, 0.0862], ["O", "8j", 0.2394, 0.2711, 0.2544]], "relaxed_in": "r²SCAN", "starting_structure": "a calculated one from the Alexandria database"}, "ground_state": {"method": "r²SCAN", "program": "dft", "energy_above_hull_meV_per_atom": 53, "band_gap_eV": 4.89, "magnetic_order": "none"}, "notes_on_the_results": {"notes": ["Spin–orbit coupling doesn't change the gap in r²SCAN on this structure, and so is taken not to change HSE06's.", "The remaining notes are on the crystal's structure and ground state.", "The crystal lies 53 meV per atom above another structure of this formula, a measured one (COD 2300448) in space group R-3c."], "on_the_method": {"known_error": "In our tests on crystals other than halides to which it gave 4 to 6 eV, HSE06 missed 14 measured band gaps by 0.4 eV on average, nearly always too narrow, and 28 edges of absorption by as much, either way."}}, "run_times": {"this_property": ["HSE06 single point with band energies (40 atoms, 24 k-points, bands at 2 k-points): 38 s on 16 vCPUs (AMD EPYC).", "r²SCAN+SOC single point with band energies (40 atoms, 32 k-points, with a search for the band edges over many further k-points): 24 s on 16 vCPUs (AMD EPYC).", "Together these used 17 vCPU-minutes.", "Of these, the runs added for a study of the band edges with spin–orbit coupling (methods run: r²SCAN+SOC) used 6.4 vCPU-minutes.", "A calculation may also rest on runs that weren't added for it."]}}